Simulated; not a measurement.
{"material": "Si₀.₄₃₇₅Ge₀.₅₆₂₅/Si on Si₀.₇₅Ge₀.₂₅(001)", "family": "junctions of silicon, germanium and tin", "design": {"substrate": "Si0.75Ge0.25", "face": "001", "first": "Si0.4375Ge0.5625", "second": "Si"}, "junction": "Si₀.₄₃₇₅Ge₀.₅₆₂₅/Si on Si₀.₇₅Ge₀.₂₅(001)", "substrate": "Si0.75Ge0.25", "face": "001", "method": "VASP. Each layer is strained to the substrate's lattice and relaxed in r²SCAN+rVV10. Its band edges are HSE06's, plus the shift that spin–orbit coupling gives the valence edge in r²SCAN. A superlattice of the two, relaxed in r²SCAN, lines them up. An alloy's conduction edge is the centre of its lowest unfolded valley. Its valence edge comes from the centre of its cell's three top levels, split again by the standard three-band formula, with its parents' calculated splitting under this strain and the cell's own strength of spin–orbit coupling.", "check_against_measurements": {"summary": "Against 19 measured junctions on (001), the barrier for holes missed by 0.10 eV on average, which passed narrowly. Most were measured by only one laboratory each, 17 have pure silicon as one side, and only three differ in tin, by up to 10%. The four barriers for electrons all join silicon to alloys with at most 35% germanium, so those in germanium-rich or tin alloys are unchecked, as are junctions of germanium with its tin alloys, the (110) face and the gaps.", "properties": {"barrier for holes": {"bar": "met", "least_change_taken_as_resolved": "0.2 eV"}, "barrier for electrons": {"bar": "missed, with only four measured junctions against the six needed, though those were 0.05 eV off on average", "least_change_taken_as_resolved": "0.2 eV"}}}, "limits": "The atoms are at rest and the interfaces abrupt. Each layer is taken as coherent and uniform, whether or not it could be grown so. This method's gaps are mostly too small, by up to about 0.3 eV in cubic III–V compounds, 0.5 in cubic II–VI ones and 0.9 in ZnO, so it can close a narrow gap that is really open. Against the centre of the top levels in cells of 256 atoms, in r²SCAN without spin–orbit coupling, an alloy's valence edge was mostly within 0.04 eV, but up to 0.12 too low in alloys of very unlike anions, whose highest, partly localised level lay up to 0.18 above it. The small cell also mixes the valleys, so the conduction edge can lie 0.3 eV above the cell's lowest level, and is then uncertain by about 0.1.", "definition": "A barrier is the step in energy that a carrier meets in passing from the first layer into the second, as the mean of the superlattice's two interfaces. For electrons it is the second layer's conduction edge less the first's, and for holes the first layer's valence edge less the second's.", "barriers_eV": {"HSE06": {"electrons": -0.354, "holes": 0.4}, "HSE06 with spin–orbit coupling": {"electrons": -0.354, "holes": 0.461}}, "alignment_as_calculated": "of type II, with electrons in the second layer and holes in the first, whose edges lie 0.50 eV apart", "first_layer": {"material": "Si0.4375Ge0.5625", "cell": "one special quasirandom structure of 32 atoms", "unstrained_a_by_Vegards_law_A": 5.555, "mean_strain_in_plane_percent": -1.24, "strain_along_growth_axis_percent": 0.64, "mean_tensile_stress_in_plane_GPa": -1.8, "mean_bond_lengths_A": {"Ge–Ge": 2.427, "Si–Ge": 2.385, "Si–Si": 2.347}, "band_gap_eV": {"HSE06": 0.918, "HSE06 with spin–orbit coupling": 0.854}, "HSE06_valleys_above_conduction_edge_eV": {"Δ": [0.0, 0.0, 0.15], "X": [0.13, 0.14, 0.28], "L": [0.47, 0.48, 0.48, 0.46], "Γ": [1.5]}, "splitting_of_top_two_valence_bands_from_its_parents_under_this_strain_eV": 0.079, "small_cells_own_highest_level_above_the_valence_edge_eV": 0.001, "structure_before_relaxing": {"cell_A": [[7.758, 0.0, 0.0], [0.0, 7.758, 0.0], [0.0, 0.0, 11.241]], "symbols": ["Si", "Ge", "Ge", "Si", "Si", "Si", "Ge", "Si", "Ge", "Ge", "Si", "Si", "Ge", "Ge", "Si", "Ge", "Ge", "Si", "Ge", "Si", "Ge", "Si", "Ge", "Ge", "Ge", "Ge", "Si", "Ge", "Ge", "Si", "Si", "Ge"], "positions_A": [[0.0, 0.0, 0.703], [1.94, 0.0, 2.108], [1.94, 1.94, 3.513], [0.0, 1.94, 4.918], [0.0, 0.0, 6.323], [1.94, 0.0, 7.728], [1.94, 1.94, 9.134], [0.0, 1.94, 10.539], [0.0, 3.879, 0.703], [1.94, 3.879, 2.108], [1.94, 5.819, 3.513], [0.0, 5.819, 4.918], [0.0, 3.879, 6.323], [1.94, 3.879, 7.728], [1.94, 5.819, 9.134], [0.0, 5.819, 10.539], [3.879, 0.0, 0.703], [5.819, 0.0, 2.108], [5.819, 1.94, 3.513], [3.879, 1.94, 4.918], [3.879, 0.0, 6.323], [5.819, 0.0, 7.728], [5.819, 1.94, 9.134], [3.879, 1.94, 10.539], [3.879, 3.879, 0.703], [5.819, 3.879, 2.108], [5.819, 5.819, 3.513], [3.879, 5.819, 4.918], [3.879, 3.879, 6.323], [5.819, 3.879, 7.728], [5.819, 5.819, 9.134], [3.879, 5.819, 10.539]]}, "structure_after_relaxing": {"cell_A": [[7.758, 0.0, 0.0], [0.0, 7.758, 0.0], [0.0, 0.0, 11.181]], "symbols": ["Si", "Ge", "Ge", "Si", "Si", "Si", "Ge", "Si", "Ge", "Ge", "Si", "Si", "Ge", "Ge", "Si", "Ge", "Ge", "Si", "Ge", "Si", "Ge", "Si", "Ge", "Ge", "Ge", "Ge", "Si", "Ge", "Ge", "Si", "Si", "Ge"], "positions_A": [[-0.029, 0.014, 0.699], [1.906, -0.02, 2.101], [1.933, 1.932, 3.551], [-0.008, 1.908, 4.935], [-0.001, -0.014, 6.289], [1.907, -0.023, 7.669], [1.901, 1.899, 9.086], [-0.01, 1.908, 10.504], [-0.0, 3.865, 0.671], [1.927, 3.902, 2.13], [1.904, 5.829, 3.519], [-0.006, 5.852, 4.882], [-0.03, 3.893, 6.26], [1.927, 3.899, 7.697], [1.93, 5.854, 9.057], [-0.008, 5.854, 10.449], [3.909, -0.016, 0.726], [5.852, -0.022, 2.102], [5.826, 1.9, 3.522], [3.888, 1.926, 4.911], [3.879, 0.013, 6.318], [5.85, -0.021, 7.669], [5.857, 1.933, 9.057], [3.887, 1.928, 10.477], [3.879, 3.897, 0.699], [5.831, 3.901, 2.13], [5.856, 5.855, 3.494], [3.886, 5.831, 4.853], [3.91, 3.864, 6.289], [5.832, 3.901, 7.694], [5.828, 5.827, 9.031], [3.886, 5.832, 10.418]]}}, "second_layer": {"material": "Si", "cell": "four atoms", "unstrained_a_by_Vegards_law_A": 5.432, "mean_strain_in_plane_percent": 0.99, "strain_along_growth_axis_percent": -0.77, "mean_tensile_stress_in_plane_GPa": 1.8, "mean_bond_lengths_A": {"Si–Si": 2.362}, "band_gap_eV": {"HSE06": 0.964, "HSE06 with spin–orbit coupling": 0.961}, "HSE06_valleys_above_conduction_edge_eV": {"Δ": [0.16, 0.16, 0.0], "X": [0.31, 0.31, 0.16], "L": [1.12, 1.12, 1.12, 1.12], "Γ": [2.22]}, "r2SCAN_splitting_of_top_two_valence_bands_eV": 0.117, "structure_before_relaxing": {"cell_A": [[3.879, 0.0, 0.0], [0.0, 3.879, 0.0], [0.0, 0.0, 5.382]], "symbols": ["Si", "Si", "Si", "Si"], "positions_A": [[0.0, 0.0, 0.673], [1.94, 0.0, 2.018], [1.94, 1.94, 3.364], [0.0, 1.94, 4.709]]}, "structure_after_relaxing": {"cell_A": [[3.879, 0.0, 0.0], [0.0, 3.879, 0.0], [0.0, 0.0, 5.39]], "symbols": ["Si", "Si", "Si", "Si"], "positions_A": [[-0.0, 0.0, 0.674], [1.94, -0.0, 2.021], [1.94, 1.94, 3.369], [0.0, 1.94, 4.716]]}}, "superlattice_before_relaxing": {"cell_A": [[7.758, 0.0, 0.0], [0.0, 7.758, 0.0], [0.0, 0.0, 32.941]], "symbols": ["Si", "Ge", "Ge", "Si", "Si", "Si", "Ge", "Si", "Ge", "Ge", "Si", "Si", "Ge", "Ge", "Si", "Ge", "Ge", "Si", "Ge", "Si", "Ge", "Si", "Ge", "Ge", "Ge", "Ge", "Si", "Ge", "Ge", "Si", "Si", "Ge", "Si", "Ge", "Ge", "Si", "Ge", "Ge", "Si", "Si", "Ge", "Si", "Ge", "Si", "Ge", "Ge", "Si", "Ge", "Si", "Si", "Si", "Si", "Si", "Si", "Si", "Si", "Si", "Si", "Si", "Si", "Si", "Si", "Si", "Si", "Si", "Si", "Si", "Si", "Si", "Si", "Si", "Si", "Si", "Si", "Si", "Si", "Si", "Si", "Si", "Si", "Si", "Si", "Si", "Si", "Si", "Si", "Si", "Si", "Si", "Si", "Si", "Si", "Si", "Si", "Si", "Si"], "positions_A": [[7.73, 0.014, 0.699], [1.906, 7.738, 2.101], [1.933, 1.932, 3.551], [7.751, 1.908, 4.935], [7.757, 7.745, 6.289], [1.907, 7.736, 7.669], [1.901, 1.899, 9.086], [7.749, 1.908, 10.504], [7.758, 3.865, 0.671], [1.927, 3.902, 2.13], [1.904, 5.829, 3.519], [7.752, 5.852, 4.882], [7.729, 3.893, 6.26], [1.927, 3.899, 7.697], [1.93, 5.854, 9.057], [7.751, 5.854, 10.449], [3.909, 7.742, 0.726], [5.852, 7.736, 2.102], [5.826, 1.9, 3.522], [3.888, 1.926, 4.911], [3.879, 0.013, 6.318], [5.85, 7.737, 7.669], [5.857, 1.933, 9.057], [3.887, 1.928, 10.477], [3.879, 3.897, 0.699], [5.831, 3.901, 2.13], [5.856, 5.855, 3.494], [3.886, 5.831, 4.853], [3.91, 3.864, 6.289], [5.832, 3.901, 7.694], [5.828, 5.827, 9.031], [3.886, 5.832, 10.418], [7.73, 0.014, 11.88], [1.906, 7.738, 13.282], [1.933, 1.932, 14.732], [7.751, 1.908, 16.115], [7.758, 3.865, 11.852], [1.927, 3.902, 13.311], [1.904, 5.829, 14.7], [7.752, 5.852, 16.063], [3.909, 7.742, 11.907], [5.852, 7.736, 13.282], [5.826, 1.9, 14.702], [3.888, 1.926, 16.092], [3.879, 3.897, 11.879], [5.831, 3.901, 13.31], [5.856, 5.855, 14.674], [3.886, 5.831, 16.034], [0.0, 0.0, 17.445], [1.94, 0.0, 18.792], [1.94, 1.94, 20.14], [0.0, 1.94, 21.487], [0.0, 0.0, 22.835], [1.94, 0.0, 24.182], [1.94, 1.94, 25.53], [0.0, 1.94, 26.877], [0.0, 0.0, 28.225], [1.94, 0.0, 29.572], [1.94, 1.94, 30.92], [0.0, 1.94, 32.267], [0.0, 3.879, 17.445], [1.94, 3.879, 18.792], [1.94, 5.819, 20.14], [0.0, 5.819, 21.487], [0.0, 3.879, 22.835], [1.94, 3.879, 24.182], [1.94, 5.819, 25.53], [0.0, 5.819, 26.877], [0.0, 3.879, 28.225], [1.94, 3.879, 29.572], [1.94, 5.819, 30.92], [0.0, 5.819, 32.267], [3.879, 0.0, 17.445], [5.819, 0.0, 18.792], [5.819, 1.94, 20.14], [3.879, 1.94, 21.487], [3.879, 0.0, 22.835], [5.819, 0.0, 24.182], [5.819, 1.94, 25.53], [3.879, 1.94, 26.877], [3.879, 0.0, 28.225], [5.819, 0.0, 29.572], [5.819, 1.94, 30.92], [3.879, 1.94, 32.267], [3.879, 3.879, 17.445], [5.819, 3.879, 18.792], [5.819, 5.819, 20.14], [3.879, 5.819, 21.487], [3.879, 3.879, 22.835], [5.819, 3.879, 24.182], [5.819, 5.819, 25.53], [3.879, 5.819, 26.877], [3.879, 3.879, 28.225], [5.819, 3.879, 29.572], [5.819, 5.819, 30.92], [3.879, 5.819, 32.267]]}, "superlattice_after_relaxing": {"cell_A": [[7.758, 0.0, 0.0], [0.0, 7.758, 0.0], [0.0, 0.0, 32.941]], "symbols": ["Si", "Ge", "Ge", "Si", "Si", "Si", "Ge", "Si", "Ge", "Ge", "Si", "Si", "Ge", "Ge", "Si", "Ge", "Ge", "Si", "Ge", "Si", "Ge", "Si", "Ge", "Ge", "Ge", "Ge", "Si", "Ge", "Ge", "Si", "Si", "Ge", "Si", "Ge", "Ge", "Si", "Ge", "Ge", "Si", "Si", "Ge", "Si", "Ge", "Si", "Ge", "Ge", "Si", "Ge", "Si", "Si", "Si", "Si", "Si", "Si", "Si", "Si", "Si", "Si", "Si", "Si", "Si", "Si", "Si", "Si", "Si", "Si", "Si", "Si", "Si", "Si", "Si", "Si", "Si", "Si", "Si", "Si", "Si", "Si", "Si", "Si", "Si", "Si", "Si", "Si", "Si", "Si", "Si", "Si", "Si", "Si", "Si", "Si", "Si", "Si", "Si", "Si"], "positions_A": [[7.735, -0.001, 0.693], [1.908, 7.74, 2.101], [1.933, 1.929, 3.556], [7.75, 1.906, 4.937], [7.757, 7.743, 6.29], [1.906, 7.734, 7.671], [1.899, 1.897, 9.09], [7.748, 1.906, 10.51], [7.758, 3.878, 0.674], [1.929, 3.899, 2.137], [1.906, 5.831, 3.519], [7.751, 5.853, 4.879], [7.727, 3.894, 6.26], [1.927, 3.899, 7.698], [1.929, 5.855, 9.059], [7.75, 5.856, 10.452], [3.904, 7.75, 0.704], [5.849, 7.739, 2.091], [5.827, 1.895, 3.523], [3.889, 1.925, 4.914], [3.88, 0.012, 6.32], [5.851, 7.736, 7.671], [5.858, 1.932, 9.059], [3.888, 1.926, 10.482], [3.879, 3.886, 0.694], [5.829, 3.897, 2.135], [5.854, 5.858, 3.489], [3.887, 5.831, 4.853], [3.911, 3.864, 6.291], [5.833, 3.901, 7.697], [5.829, 5.827, 9.032], [3.887, 5.835, 10.421], [7.727, 0.013, 11.889], [1.904, 7.737, 13.292], [1.937, 1.936, 14.735], [7.754, 1.936, 16.119], [7.758, 3.866, 11.856], [1.929, 3.905, 13.314], [1.904, 5.827, 14.71], [7.755, 5.826, 16.08], [3.911, 7.741, 11.918], [5.853, 7.735, 13.301], [5.824, 1.91, 14.714], [3.885, 1.931, 16.111], [3.879, 3.898, 11.88], [5.829, 3.903, 13.314], [5.855, 5.847, 14.692], [3.883, 5.83, 16.059], [-0.0, -0.005, 17.448], [1.938, -0.001, 18.797], [1.938, 1.943, 20.136], [0.001, 1.941, 21.487], [0.001, 0.0, 22.833], [1.94, 0.0, 24.18], [1.94, 1.94, 25.526], [0.001, 1.94, 26.872], [-0.0, 0.001, 28.216], [1.94, 0.001, 29.56], [1.939, 1.93, 30.919], [-0.004, 1.91, 32.26], [-0.006, 3.886, 17.439], [1.939, 3.882, 18.782], [1.94, 5.816, 20.139], [0.001, 5.818, 21.487], [0.0, 3.88, 22.834], [1.94, 3.879, 24.18], [1.94, 5.819, 25.526], [0.001, 5.818, 26.873], [0.002, 3.878, 28.221], [1.937, 3.877, 29.576], [1.936, 5.827, 30.912], [-0.004, 5.845, 32.256], [3.88, 0.014, 17.462], [5.821, -0.002, 18.799], [5.821, 1.942, 20.139], [3.879, 1.94, 21.484], [3.879, 0.001, 22.832], [5.819, 0.0, 24.18], [5.819, 1.94, 25.527], [3.878, 1.942, 26.873], [3.879, 0.001, 28.215], [5.818, 0.001, 29.56], [5.818, 1.936, 30.91], [3.883, 1.936, 32.256], [3.885, 3.866, 17.444], [5.82, 3.882, 18.792], [5.819, 5.818, 20.143], [3.879, 5.819, 21.487], [3.879, 3.879, 22.833], [5.819, 3.879, 24.179], [5.818, 5.818, 25.527], [3.878, 5.817, 26.874], [3.877, 3.878, 28.224], [5.821, 3.878, 29.566], [5.822, 5.822, 30.904], [3.882, 5.822, 32.241]]}, "run_times": ["r²SCAN+rVV10 relaxation of a strained layer in VASP, 2 runs (4 to 32 atoms): 111 to 1,012 s each on 16 vCPUs (AMD EPYC).", "r²SCAN and HSE06 levels of a strained layer in VASP, 2 runs (4 to 32 atoms): 34 to 1,618 s each on 16 vCPUs (AMD EPYC, Intel Xeon).", "r²SCAN levels of a strained layer, without and with spin–orbit coupling, in VASP, 2 runs (4 to 32 atoms): 35 to 751 s each on 16 vCPUs (AMD EPYC, Intel Xeon).", "r²SCAN relaxation of the superlattice in VASP (96 atoms): 437 s on 60 vCPUs (Intel Xeon)."]}